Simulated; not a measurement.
{"formula": "Ag5Au4Sn", "space_group": "P-1", "property": "relaxed structure and formation energy", "method": {"name": "r²SCAN", "program": "dft", "known_error": "On alloys and other crystals with few anions or none in our tests, it missed measured formation enthalpies by 0.05 eV per atom and volumes by 1.5% on average. Its competing phases and elements may have used any of our builds. Put on one zero, their energies agreed within 0.13 meV per atom in nine of ten, but about one magnetic run in fifty ended in another state."}, "notes": ["A learned potential took the relaxation's first steps, and DFT finished it. No distortion of lower symmetry was looked for, except any that an order of spins or orbitals brings, so the crystal may be unstable against one.", "The values with spin–orbit coupling rest on a further run, with no atom moved. All the others leave it out.", "The hull is built from a list of measured and predicted phases of these elements, in the same method. Most of those were relaxed by a learned potential and then loosely by DFT, which in a few left the potential's cell as it was.", "In our tests the cohesive energies of 22 transition metals missed by 0.4 eV per atom on average, and a compound carries its elements' errors in proportion.", "The states at the Fermi level are averaged over about 0.1 eV.", "A label such as Ag1 counts that element's sites, in the structure's order.", "The formation energy is relative to fcc Ag, fcc Au and grey Sn.", "Our list of phases has no other structure of this formula, so none was compared.", "r²SCAN puts grey tin, the reference for Sn, about 0.1 eV per atom too far below white tin, the metal (against the real difference in Mehl et al., arXiv:2010.07168). So a metal's formation energy can be about 0.1 eV too high for each Sn atom, as our fit to measured intermetallics also finds, with a wide scatter. That changes its energy above the hull only where elemental Sn is a competing phase."], "structure": {"cell": {"a": 5.037, "b": 5.89, "c": 6.592, "alpha": 76.32, "beta": 75.1, "gamma": 74.74}, "sites": [["Ag", "1a", 0, 0, 0], ["Ag", "2i", 0.2046, 0.2958, 0.5957], ["Ag", "2i", 0.4038, 0.0965, 0.2024], ["Au", "2i", 0.1985, 0.8012, 0.599], ["Au", "2i", 0.3946, 0.606, 0.203], ["Sn", "1c", 0, 0.5, 0]], "relaxed_in": "r²SCAN", "before_relaxation": {"source": "a calculated one from the Alexandria database", "space_group": "P-1", "cell": {"a": 5.14, "b": 5.877, "c": 6.698, "alpha": 77.06, "beta": 74.32, "gamma": 74.47}, "sites": [["Ag", "1a", 0, 0, 0], ["Ag", "2i", 0.2054, 0.2966, 0.5946], ["Ag", "2i", 0.4054, 0.0976, 0.2011], ["Au", "2i", 0.1962, 0.8027, 0.5989], ["Au", "2i", 0.3957, 0.6042, 0.2038], ["Sn", "1c", 0, 0.5, 0]]}}, "values": {"formation_energy_eV_per_atom": -0.052, "energy_above_hull_meV_per_atom": 30, "cohesive_energy_eV_per_atom": 3.18, "band_gap_eV": 0.0, "states_at_fermi_level_per_eV_per_atom": 0.28, "unenhanced_sommerfeld_coefficient_mJ_per_K2_per_mol_of_atoms": 0.66, "density_g_per_cm3": 13.39, "volume_Å3_per_atom": 17.93, "magnetic_order": "none", "formation_energy_with_spin_orbit_eV_per_atom": -0.048, "band_gap_with_spin_orbit_eV": 0.0, "states_at_fermi_level_with_spin_orbit_per_eV_per_atom": 0.29, "dimensions_of_bonding": 3, "is_polar": false, "nearest_neighbours_Å": {"Ag–Au": 2.89, "Ag–Ag": 2.91, "Au–Sn": 2.91}, "neighbours": {"Ag1": "6 Ag (4 at 2.92 and 2 at 2.93 Å), 4 Au (2 at 2.93 and 2 at 2.97 Å) and 2 Sn at 2.95 Å [cuboctahedron]", "Ag2": "7 Au at 2.89 to 2.97 Å, 4 Ag at 2.91 to 2.99 Å and 1 Sn at 3.01 Å [cuboctahedron]", "Ag3": "6 Au at 2.89 to 2.99 Å, 5 Ag at 2.91 to 2.98 Å and 1 Sn at 2.99 Å [cuboctahedron]", "Au1": "8 Ag at 2.89 to 2.97 Å, 1 Sn at 2.91 Å and 3 Au (1 at 2.93, 1 at 2.94 and 1 at 2.99 Å) [cuboctahedron]", "Au2": "7 Ag at 2.89 to 2.99 Å, 2 Sn at 2.92 and 2.96 Å and 3 Au (1 at 2.93, 1 at 2.99 and 1 at 3.04 Å) [cuboctahedron]", "Sn": "6 Au (2 at 2.91, 2 at 2.92 and 2 at 2.96 Å) and 6 Ag (2 at 2.95, 2 at 2.99 and 2 at 3.01 Å) [cuboctahedron]"}, "lowest_mixture_of_other_formulas": [{"formula": "Ag4Au3", "space_group": "Immm", "share_of_atoms": 0.56, "formation_energy_eV_per_atom": -0.074, "structure_is_from": "Alexandria"}, {"formula": "Ag3Au", "space_group": "Pm-3m", "share_of_atoms": 0.24, "formation_energy_eV_per_atom": -0.059, "structure_is_from": "the Materials Project"}, {"formula": "AuSn", "space_group": "P6_3/mmc", "share_of_atoms": 0.2, "formation_energy_eV_per_atom": -0.13, "structure_is_from": "the Materials Project"}], "energy_above_that_mixture_meV_per_atom": 30}, "notes_on_the_results": {"notes": ["The relaxed crystal is itself among the listed phases, one from Alexandria.", "No lower state came from starting with parallel spins."]}, "run_times": {"relaxation_and_ground_state": ["The learned potential PET-MAD, first guess at the structure, which DFT may not use (10 atoms): 10 s on 4 vCPUs (Intel Xeon).", "r²SCAN single point (10 atoms, 60 k-points, spin-polarised): 22 s on 4 vCPUs (AMD EPYC).", "r²SCAN single point, 4 runs (10 atoms): from 10 s (210 k-points, light settings) to 32 s (560 k-points) on 16 vCPUs (AMD EPYC), summing to 70 s.", "r²SCAN relaxation, 2 runs (10 atoms, 6 steps): 26 s (240 k-points) and 53 s (560 k-points) on 16 vCPUs (AMD EPYC).", "r²SCAN single point with band energies (10 atoms, 240 k-points, bands at 634 k-points): 27 s on 16 vCPUs (AMD EPYC).", "r²SCAN single point with density of states (10 atoms, 120 k-points, 960-point k-mesh for the density of states): 16 s on 16 vCPUs (AMD EPYC).", "r²SCAN+SOC single point with density of states (10 atoms, 120 k-points, 960-point k-mesh for the density of states): 84 s on 16 vCPUs (AMD EPYC).", "Together these used 76 vCPU-minutes."]}}